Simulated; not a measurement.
{"material": "amorphous SiO₂/largely crystalline HfO₂ with an oxide layer of 75% Al and 25% P", "family": "dipole layers between amorphous silica and largely crystalline hafnia", "design": {"dopant": "Al", "codopant": "P", "share": 25}, "added_cations_1e14_per_cm2": {"Al": 5.44, "P": 1.81}, "method": "Learned potentials made this structure. NEP89 quenched the two films, and PET-MAD relaxed them, and then, with every mass set to 25 u, melted the middle of the stack at 5000 K, held it at 3200 K for 4.5 ps, cooled it to 1400 K in 9 ps and then to 100 K, and relaxed it. r²SCAN at 500 eV (PAW, Γ point, dipole correction) then relaxed it for up to 12 steps, towards 0.12 eV/Å. Atoms tagged 0 stayed where the potentials put them, and those tagged 2 moved as one body. The undoped stacks' and crystalline oxides' values were calculated beforehand in the DFT code, with the same PAW files. A threshold shift is the vacuum step of a blank, which is the same stack with a layer of HfO₂, less this stack's. In trials with P alone, no chain of bonds joined the silica to the hafnia in 3 of 16 cells. The shift of such a cell is that of two separate faces with the oxide between them, and not of a bonded gate stack.", "check_against_measurements": "This method missed its check: for six elements, differences between mean shifts were 0.32 V off, where 0.25 was allowed and predicting no change gives 0.44. That supports a large change's direction, and not its size. The other quantities are unchecked. Measured with Al alone, in other stacks: +40 mV for each 10¹⁴/cm² (Suarez-Segovia et al., IEEE Electron Device Letters), and +0.12 V for 0.56 nm of its oxide (Zheng et al., IEEE Transactions on Electron Devices, 2022). No measured shift was compared for P.", "limits": "There is no silicon channel, gate metal or fixed charge, and the layer was put at the interface by hand. The potentials have no explicit long-range electrostatics. PET-MAD's energies favour large dipoles more than r²SCAN's do, so it probably exaggerates differences between layers. The slab's free faces can set its gap. The melt's height is fixed by an assumed volume for each oxide, which the added thickness mostly repeats.", "note": "This is one small glass. Its step scatters from glass to glass by 0.6 to 1.2 V, depending on the layer, so only the mean of many is a prediction. A state's shares are as the DFT code divides it among the atoms, and another division would give other shares.", "zero_of_the_shifts": "The blank only adds HfO₂ to HfO₂, which should shift nothing, yet its vacuum step lies 0.26 ± 0.05 V from that of the stack with no layer, for an unknown cause. So the zero of these shifts is unsure by about that much, and those from the blank were mostly more negative than the measured ones.", "threshold_shift_of_all_cells_V": {"mean": 0.041, "standard_error": 0.094, "cells": 127, "mean_from_the_stack_with_no_layer": 0.302}, "r2SCAN": {"vacuum_step_hafnia_less_silica_eV": -1.456, "slab_gap_eV": 4.154, "highest_filled_state_shares": {"O": 0.94, "Si": 0.0, "Hf": 0.05, "Al": 0.01, "P": 0.0}, "lowest_empty_state_shares": {"O": 0.4, "Si": 0.0, "Hf": 0.6, "Al": 0.0, "P": 0.0}, "threshold_shift_V": 0.683, "largest_force_left_eV_per_angstrom": 0.93, "dopants": {"Al": {"effective_coordination_number": 4.05, "oxygen_bond_angstrom": 1.783, "share_of_its_oxygens_on_Si": 0.24, "share_of_its_oxygens_on_Hf": 0.43}, "P": {"effective_coordination_number": 3.97, "oxygen_bond_angstrom": 1.537, "share_of_its_oxygens_on_Si": 0.0, "share_of_its_oxygens_on_Hf": 0.25}}, "Si_O_Si_bridges": 46, "oxygens_on_one_Si": 4, "O_O_bonds": 0}, "structure_from_the_learned_potentials": {"cell_angstrom": [10.5, 10.5, 29.0], "elements": "O O O O O O Si O O O O Si O Si O O O O O O Si Si O O O Si O O Si Si O O Si O O O Si Si O O O Si O Si O Si O O O O O Si Si Si O O Si Si O Si O Si O Si O O O Si O O O Si O O O Hf O O O Hf Hf Hf O O O Hf Hf O O O O O O O O O O O Hf O O Hf O Hf O Hf O O Hf Hf O O Hf O O Hf Hf Hf O O O O O Hf Hf Hf O O O O O O Hf O O O Hf Hf O O Hf Hf O O O O O O Al O Al O O O O O O O Al Al O P P O Al Al", "tags": "1000110101101101010001000110101111010011010010111001100011011011001000101211222212112122121222211111122121122121211221122221211112122112111222121111111111111111111111", "positions_angstrom": [[0.235, 5.309, 12.521], [0.661, 9.747, 8.245], [6.392, 0.08, 5.98], [7.056, 6.276, 7.87], [9.219, 0.944, 11.83], [6.662, 4.544, 9.9], [3.548, 4.322, 8.492], [1.188, 0.553, 13.21], [1.014, 5.761, 5.622], [2.274, 8.735, 10.427], [6.413, 7.918, 12.871], [2.032, 4.522, 5.921], [3.528, 6.69, 11.773], [6.733, 9.62, 10.016], [0.21, 8.219, 6.127], [8.796, 2.227, 9.563], [8.786, 9.761, 6.97], [3.667, 5.375, 9.669], [6.623, 9.384, 8.394], [3.448, 2.837, 9.139], [7.683, 5.137, 8.801], [5.256, 9.173, 12.446], [4.848, 4.446, 7.523], [6.923, 8.059, 6.045], [3.56, 4.6, 5.269], [10.333, 5.95, 9.537], [5.014, 4.377, 11.796], [0.083, 6.417, 8.034], [1.682, 9.987, 9.557], [8.781, 2.547, 7.994], [7.908, 8.82, 10.854], [2.51, 4.26, 11.794], [2.665, 8.062, 11.862], [3.687, 8.966, 12.751], [0.452, 0.403, 5.867], [0.466, 2.73, 11.932], [10.4, 6.648, 6.423], [6.131, 1.59, 6.548], [0.578, 4.573, 9.996], [9.147, 7.36, 12.657], [1.228, 3.154, 5.472], [0.93, 4.19, 11.554], [7.602, 1.926, 7.107], [0.953, 1.858, 6.433], [0.287, 7.087, 10.578], [5.069, 4.354, 5.916], [8.757, 5.838, 9.785], [5.374, 9.202, 10.809], [7.342, 2.866, 11.734], [2.431, 1.623, 7.043], [10.278, 2.245, 7.487], [0.352, 1.115, 11.958], [8.094, 1.686, 10.923], [3.51, 1.493, 8.235], [5.62, 2.829, 5.596], [5.017, 1.381, 7.701], [8.019, 8.482, 12.453], [6.626, 4.325, 11.55], [8.871, 6.285, 5.937], [3.723, 5.171, 11.28], [0.918, 0.472, 10.573], [7.275, 6.494, 6.278], [7.226, 5.338, 12.627], [0.097, 6.891, 12.182], [2.263, 4.556, 7.533], [8.531, 4.134, 7.863], [6.977, 0.676, 10.338], [10.399, 9.663, 6.8], [6.222, 5.468, 5.524], [3.064, 0.186, 9.044], [1.324, 7.786, 12.76], [7.186, 9.444, 6.859], [5.765, 10.444, 13.245], [3.938, 10.306, 23.718], [4.167, 9.166, 18.933], [9.251, 8.174, 19.627], [9.174, 2.659, 21.717], [7.434, 7.866, 23.673], [7.44, 10.308, 23.721], [5.686, 3.907, 23.301], [5.696, 2.604, 19.533], [7.437, 1.248, 22.196], [0.63, 0.513, 15.913], [7.408, 1.453, 20.031], [3.936, 2.613, 23.668], [0.166, 10.194, 17.536], [3.94, 6.493, 22.195], [9.187, 0.129, 21.907], [0.302, 6.673, 20.051], [3.935, 5.056, 23.726], [0.255, 9.391, 20.07], [2.18, 2.653, 21.716], [0.441, 5.053, 23.731], [9.182, 7.907, 21.715], [5.689, 0.13, 21.904], [7.824, 6.901, 15.233], [7.368, 3.916, 19.71], [4.156, 3.984, 19.774], [2.351, 2.816, 19.65], [7.428, 6.709, 20.118], [8.816, 6.815, 18.047], [5.69, 9.158, 23.293], [5.683, 2.656, 21.713], [3.929, 5.531, 18.52], [7.436, 5.058, 23.73], [9.065, 2.593, 19.475], [5.698, 4.338, 17.664], [0.431, 2.611, 23.671], [9.184, 3.908, 23.305], [5.695, 8.082, 19.639], [5.689, 5.377, 21.911], [3.887, 1.487, 20.033], [7.437, 6.496, 22.201], [3.991, 6.78, 20.123], [8.96, 9.186, 16.912], [2.191, 9.155, 23.294], [0.441, 6.49, 22.198], [7.42, 0.155, 17.674], [2.728, 2.228, 17.547], [2.196, 7.902, 21.709], [7.43, 2.614, 23.674], [3.944, 7.864, 23.666], [9.189, 5.38, 21.919], [2.05, 8.473, 19.489], [3.937, 1.244, 22.193], [0.629, 6.058, 18.142], [10.311, 6.078, 16.223], [7.372, 9.2, 19.207], [0.479, 2.128, 19.971], [0.446, 7.861, 23.665], [5.57, 1.13, 18.102], [2.189, 5.375, 21.908], [9.188, 9.159, 23.299], [2.015, 10.271, 18.466], [5.699, 6.722, 18.19], [0.439, 10.302, 23.724], [7.351, 5.456, 18.485], [3.782, 0.238, 17.598], [1.921, 4.59, 18.79], [2.185, 0.127, 21.905], [0.436, 1.243, 22.198], [2.187, 3.906, 23.301], [3.258, 10.395, 15.792], [5.69, 7.905, 21.709], [6.562, 10.131, 16.043], [7.934, 1.525, 14.603], [2.49, 6.928, 18.064], [2.616, 2.351, 15.008], [9.864, 4.359, 16.301], [6.102, 3.037, 15.278], [7.079, 10.48, 14.394], [7.71, 2.192, 17.03], [0.462, 8.154, 18.028], [0.984, 3.66, 16.362], [5.376, 5.738, 14.894], [3.434, 4.307, 16.385], [9.436, 4.249, 18.086], [9.314, 0.898, 18.356], [8.978, 7.446, 16.337], [1.954, 0.644, 14.784], [8.517, 3.827, 15.368], [2.412, 3.131, 16.275], [7.551, 2.628, 15.557], [8.296, 9.553, 13.58], [6.725, 6.334, 14.002], [5.208, 4.401, 15.89]]}, "structure_after_r2SCAN": {"cell_angstrom": [10.5, 10.5, 29.0], "elements": "O O O O O O Si O O O O Si O Si O O O O O O Si Si O O O Si O O Si Si O O Si O O O Si Si O O O Si O Si O Si O O O O O Si Si Si O O Si Si O Si O Si O Si O O O Si O O O Si O O O Hf O O O Hf Hf Hf O O O Hf Hf O O O O O O O O O O O Hf O O Hf O Hf O Hf O O Hf Hf O O Hf O O Hf Hf Hf O O O O O Hf Hf Hf O O O O O O Hf O O O Hf Hf O O Hf Hf O O O O O O Al O Al O O O O O O O Al Al O P P O Al Al", "tags": "1000110101101101010001000110101111010011010010111001100011011011001000101211222212112122121222211111122121122121211221122221211112122112111222121111111111111111111111", "positions_angstrom": [[0.015, 5.364, 12.524], [0.661, 9.747, 8.245], [6.392, 0.08, 5.98], [7.056, 6.276, 7.87], [9.006, 0.946, 11.752], [6.593, 4.524, 9.813], [3.548, 4.322, 8.492], [1.003, 0.396, 12.758], [1.014, 5.761, 5.622], [2.036, 8.94, 10.548], [6.211, 7.97, 12.732], [2.032, 4.522, 5.921], [3.332, 6.804, 11.66], [6.604, 9.707, 9.979], [0.21, 8.219, 6.127], [8.713, 2.259, 9.569], [8.786, 9.761, 6.97], [3.552, 5.409, 9.642], [6.623, 9.384, 8.394], [3.448, 2.837, 9.139], [7.683, 5.137, 8.801], [5.094, 9.227, 12.27], [4.848, 4.446, 7.523], [6.923, 8.059, 6.045], [3.56, 4.6, 5.269], [10.284, 6.001, 9.539], [4.846, 4.414, 11.688], [0.083, 6.417, 8.034], [1.61, 10.123, 9.527], [8.781, 2.547, 7.994], [7.766, 9.047, 10.975], [2.343, 4.37, 11.84], [2.485, 8.166, 11.899], [3.576, 9.049, 12.729], [0.452, 0.403, 5.867], [0.232, 2.801, 11.913], [10.4, 6.648, 6.423], [6.131, 1.59, 6.548], [0.502, 4.623, 10.005], [9.008, 7.491, 12.64], [1.228, 3.154, 5.472], [0.768, 4.25, 11.573], [7.602, 1.926, 7.107], [0.953, 1.858, 6.433], [0.2, 7.14, 10.602], [5.069, 4.354, 5.916], [8.707, 5.872, 9.8], [5.214, 9.202, 10.649], [7.163, 2.91, 11.71], [2.431, 1.623, 7.043], [10.278, 2.245, 7.487], [0.136, 1.195, 11.689], [7.894, 1.742, 10.864], [3.51, 1.493, 8.235], [5.62, 2.829, 5.596], [5.017, 1.381, 7.701], [7.812, 8.537, 12.512], [6.451, 4.359, 11.442], [8.871, 6.285, 5.937], [3.55, 5.258, 11.255], [0.735, 0.787, 10.238], [7.275, 6.494, 6.278], [7.036, 5.473, 12.426], [-0.038, 6.958, 12.201], [2.263, 4.556, 7.533], [8.531, 4.134, 7.863], [6.76, 0.784, 10.226], [10.399, 9.663, 6.8], [6.222, 5.468, 5.524], [3.064, 0.186, 9.044], [1.187, 7.812, 12.828], [7.186, 9.444, 6.859], [5.815, 10.487, 12.916], [3.229, 10.985, 22.883], [3.477, 9.762, 18.293], [8.504, 8.808, 18.784], [8.465, 3.338, 20.881], [6.725, 8.545, 22.837], [6.731, 10.988, 22.885], [4.976, 4.586, 22.465], [5.031, 3.406, 18.7], [6.728, 1.928, 21.36], [0.033, 0.986, 15.243], [6.703, 2.152, 19.197], [3.226, 3.292, 22.832], [-0.471, 10.79, 16.922], [3.231, 7.172, 21.359], [8.478, 0.808, 21.071], [-0.28, 7.374, 19.221], [3.225, 5.736, 22.891], [-0.491, 10.008, 19.174], [1.471, 3.332, 20.88], [-0.269, 5.732, 22.895], [8.473, 8.586, 20.88], [4.98, 0.809, 21.068], [7.063, 6.833, 15.235], [6.73, 4.663, 18.799], [3.414, 4.649, 19.008], [1.642, 3.456, 18.82], [6.722, 7.345, 19.228], [8.33, 7.36, 17.337], [4.98, 9.837, 22.457], [4.974, 3.336, 20.877], [3.227, 6.122, 17.668], [6.726, 5.737, 22.895], [8.392, 3.328, 18.581], [4.957, 4.83, 16.91], [-0.279, 3.29, 22.836], [8.475, 4.587, 22.47], [5.003, 8.62, 18.829], [4.98, 6.056, 21.075], [3.178, 2.142, 19.198], [6.728, 7.176, 21.365], [3.306, 7.37, 19.294], [8.191, 9.735, 16.611], [1.482, 9.834, 22.458], [-0.268, 7.17, 21.362], [6.731, 0.839, 17.34], [1.953, 2.742, 16.791], [1.487, 8.581, 20.873], [6.72, 3.294, 22.838], [3.235, 8.543, 22.831], [8.479, 6.06, 21.083], [1.368, 9.032, 18.688], [3.228, 1.923, 21.358], [-0.038, 6.691, 17.305], [9.691, 6.696, 15.345], [6.623, 9.895, 18.75], [-0.228, 2.827, 19.164], [-0.264, 8.54, 22.829], [4.886, 1.888, 17.363], [1.48, 6.054, 21.072], [8.479, 9.839, 22.463], [1.353, 10.903, 17.84], [4.98, 7.304, 17.316], [-0.271, 10.981, 22.888], [6.677, 6.159, 17.468], [3.182, 0.833, 17.063], [1.248, 5.189, 17.864], [1.476, 0.806, 21.069], [-0.273, 1.922, 21.362], [1.477, 4.586, 22.465], [2.776, 10.769, 15.297], [4.981, 8.585, 20.873], [5.76, 10.421, 15.873], [7.494, 1.612, 14.58], [1.866, 7.534, 17.24], [2.043, 2.657, 14.288], [9.287, 4.951, 15.426], [5.618, 3.328, 14.589], [6.684, 10.552, 14.415], [7.034, 3.006, 16.63], [-0.092, 8.775, 17.081], [0.338, 4.135, 15.378], [4.696, 5.942, 14.176], [2.775, 4.69, 15.534], [8.946, 4.869, 17.212], [8.662, 1.552, 17.64], [8.34, 8.074, 15.6], [1.497, 0.909, 14.32], [8.034, 4.072, 14.606], [1.726, 3.553, 15.455], [7.04, 3.002, 15.078], [7.95, 9.262, 14.026], [6.25, 6.384, 13.703], [4.538, 4.606, 15.174]]}, "run_times": ["melt and quench of 2 cells with the learned potential PET-MAD, 64 runs (166 atoms): 2,057 to 5,194 s each on 4 vCPUs (AMD EPYC, Intel Xeon).", "r²SCAN relaxation, 127 runs (166 atoms): 99 to 726 s each on 16 vCPUs (AMD EPYC, Intel Xeon).", "HSE06 single point, 4 runs (166 atoms): 439 to 823 s each on 16 vCPUs (AMD EPYC, Intel Xeon)."]}